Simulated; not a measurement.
{"formula": "La3Mg2Zn", "space_group": "P4/mmm", "property": "optical response and colour of a metal", "method": {"name": "r²SCAN", "program": "dft", "known_error": "In our tests on 21 metals, its reflectance near 633 nm missed the measured one by 4 percentage points in the median, but by 19 to 28 in copper, TiN and AuAl₂, and in an earlier test by 38 in VN."}, "notes": ["The spectrum is that of independent particles, without local fields or spin–orbit coupling. The free electrons' damping isn't calculated, but taken as 0.1 eV. The transitions between bands are smeared by 0.1 eV, and their lifetimes, which would smooth peaks and dips, are left out.", "A reflectance is a flat surface's at normal incidence, and the colour is that of its mirror reflection in daylight. They and ε are means over polarisations. The film is free-standing and has that mean ε, and the sunlight is AM1.5G. The sphere is far smaller than the wavelength, and a value for a range is a mean over photon energy. The dip is the lowest clear local minimum from 390 to 750 nm, and its place is only rough.", "r²SCAN misplaces the f levels of La, so the transitions from or to them are unreliable.", "The lowest plasmon is taken as the first energy at which ε₁ rises through zero with an ε₂ under 2, or under 5 if that zero is sharp. The strongest peak of energy loss can lie far higher."], "structure": {"cell": {"a": 3.867, "c": 11.924}, "sites": [["La", "1a", 0, 0, 0], ["La", "2g", 0, 0, 0.3557], ["Mg", "2h", 0.5, 0.5, 0.1739], ["Zn", "1d", 0.5, 0.5, 0.5]], "relaxed_in": "r²SCAN", "starting_structure": "a calculated one from the Alexandria database"}, "values": {"unscreened_plasma_energy_of_free_electrons_eV": 3.02, "polarisation_of_plasmon_and_onset": "none, as they are those of the mean ε", "lowest_plasmon_eV": 4.84, "interband_onset_eV": null, "width_of_clear_window_above_plasmon_eV": 0.0, "reflectance_percent": {"450 nm": 61, "550 nm": 58, "633 nm": 60, "650 nm": 60}, "permittivity_at_633_nm": {"ε1": -5.8, "ε2": 19}, "dip_in_reflectance": {"wavelength_nm": 540, "reflectance_percent": 58}, "interband_ε2": {"0.5 eV": 57, "0.75 eV": 35, "1 eV": 40, "1.25 eV": 34, "1.5 eV": 27, "2 eV": 19, "3 eV": 8.7, "5 eV": 5.1}, "plasmonic_quality_−ε1/ε2_at_633_nm": 0.3, "colour_CIELAB": {"L*": 81, "a*": 1, "b*": -1, "C*": 2}, "sunlight_absorbed_by_an_opaque_piece_percent": 38, "daylight_through_a_10_nm_film_percent": 25, "width_of_hyperbolic_range_eV": 0.0, "absorption_of_a_small_sphere_in_water_um2_per_um3": {"400 to 700 nm": 20, "700 to 1350 nm": 4.9}, "mean_interband_ε2_from_800_to_2500_nm": 36}, "ground_state": {"method": "r²SCAN", "program": "dft", "energy_above_hull_meV_per_atom": 3, "magnetic_order": "none"}, "notes_on_the_results": {"notes": ["The mean ε₁ first rises through zero at 0.77 eV, but with an ε₂ of 36 that is too damped to count as a plasmon. The lowest zero that is sharp, or has little loss, is the plasmon at 4.84 eV. By axis, the lowest plasmons are: 4.84 eV (a zero at 0.79 eV is too damped) across c and 4.85 eV (a zero at 0.75 eV is too damped) along c.", "Up to 8 eV, the mean ε₂ of the transitions between bands has a local peak of 6.6 at 5.2 eV. It is already over 1 at 0.3 eV, the lowest energy that is looked at, so no onset is given. It is over 1 at the plasmon, so no clear window, in which it would stay under 1, opens there.", "Between 0.5 and 5 eV, a small sphere of it in water absorbs with its most prominent peak at 4.56 eV, where its cross-section for each volume is 122 μm² per μm³ and ε is −2.3 + 3.3i for the polarisation that absorbs most. The sphere's plasmon needs ε₁ near −3.5 and a small ε₂.", "From 1.03 eV to 1.23 eV, ε₁ is negative for one polarisation and positive for another, and that is the widest of several such stretches. But to count as hyperbolic it has to be larger in size than ε₂ in both, and no such range is 0.05 eV wide. Within that stretch it comes nearest at 1.12 eV, where ε is −4.3 + 39i across c and 3.8 + 37i along c."]}, "run_times": {"this_property": ["r²SCAN single point with independent-particle optics (6 atoms, 324 k-points, 162-point k-mesh for the optics, 119 bands, k·p interpolation between the k-points): 66 s on 4 vCPUs (AMD EPYC)."]}}